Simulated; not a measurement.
{"material": "amorphous SiO₂/largely crystalline HfO₂ with an oxide layer of Pr", "family": "dipole layers between amorphous silica and largely crystalline hafnia", "design": {"dopant": "Pr", "codopant": null, "share": 50}, "added_cations_1e14_per_cm2": {"Pr": 7.26}, "method": "Learned potentials made this structure. NEP89 quenched the two films, and PET-MAD relaxed them, and then, with every mass set to 25 u, melted the middle of the stack at 5000 K, held it at 3200 K for 4.5 ps, cooled it to 1400 K in 9 ps and then to 100 K, and relaxed it. r²SCAN in our DFT code at 500 eV (PAW, Γ point, dipole correction) then relaxed it for up to 12 steps, towards 0.12 eV/Å. Atoms tagged 0 stayed where the potentials put them, and those tagged 2 moved as one body. The undoped stacks' and crystalline oxides' values were calculated beforehand in our DFT code, with the same PAW files. A threshold shift is the vacuum step of a blank, which is the same stack with a layer of HfO₂, less this stack's. The learned potential is poor for open 4f shells, so it melted La in place of Pr, and only the DFT relaxation tells the two apart. There Pr is trivalent, with its 4f electrons held in the core, so their levels are left out of the gap.", "check_against_measurements": "This method missed its check: for six elements, differences between mean shifts were 0.32 V off, where 0.25 was allowed and predicting no change gives 0.44. That supports a large change's direction, and not its size. The other quantities are unchecked. No measured shift was compared for Pr.", "limits": "There is no silicon channel, gate metal or fixed charge, and the layer was put at the interface by hand. The potentials have no explicit long-range electrostatics. PET-MAD's energies favour large dipoles more than r²SCAN's do, so it probably exaggerates differences between layers. The slab's free faces can set its gap. The melt's height is fixed by an assumed volume for each oxide, which the added thickness mostly repeats.", "note": "This is one small glass. Its step scatters from glass to glass by 0.6 to 1.2 V, depending on the layer, so only the mean of many is a prediction. A state's shares are as our DFT code divides it among the atoms, and another division would give other shares.", "caution": "Some of these results are doubtful; see the notes after them.", "zero_of_the_shifts": "The blank only adds HfO₂ to HfO₂, which should shift nothing, yet its vacuum step lies 0.26 ± 0.05 V from that of the stack with no layer, for an unknown cause. So the zero of these shifts is unsure by about that much, and those from the blank were mostly more negative than the measured ones.", "threshold_shift_of_all_cells_V": {"mean": -0.682, "standard_error": 0.071, "cells": 128, "mean_from_the_stack_with_no_layer": -0.417}, "r2SCAN": {"vacuum_step_hafnia_less_silica_eV": -0.009, "slab_gap_eV": 4.065, "highest_filled_state_shares": {"O": 0.95, "Si": 0.0, "Hf": 0.05, "Pr": 0.0}, "lowest_empty_state_shares": {"O": 0.62, "Si": 0.18, "Hf": 0.0, "Pr": 0.19}, "threshold_shift_V": -1.579, "largest_force_left_eV_per_angstrom": 0.279, "dopants": {"Pr": {"effective_coordination_number": 5.34, "oxygen_bond_angstrom": 2.398, "share_of_its_oxygens_on_Si": 0.57, "share_of_its_oxygens_on_Hf": 0.43}}, "Si_O_Si_bridges": 39, "oxygens_on_one_Si": 17, "O_O_bonds": 0}, "structure_from_the_learned_potentials": {"cell_angstrom": [10.5, 10.5, 30.0], "elements": "O Si O O Si O O O O O O O Si Si O O Si Si O O Si O O O O O O Si Si O Si Si O Si Si Si O Si O O O Si Si O O O O O Si Si O O Si Si O O O O O O Si O O O O Si O O O O Si O O O O Hf O O Hf O O O O O O O Hf O O O O O O Hf O O O O Hf O O O Hf Hf O O Hf Hf O O O O O O O O Hf O Hf O Hf Hf O Hf O Hf O Hf O Hf Hf O Hf O O Hf O Hf Hf O O Hf O Hf O O O Pr O Pr Pr O O O Pr Pr O Pr Pr O O O O Pr", "tags": "11101010001001110000010010011111101100010101111100010010000101001011001012222211221111222121212211221211112221111112122212222121211121212221121111111111111111111111", "positions_angstrom": [[4.641, 2.051, 9.784], [0.059, 4.025, 13.758], [0.452, 1.788, 11.166], [10.174, 3.996, 5.482], [3.59, 9.8, 14.377], [6.128, 1.006, 5.96], [3.981, 8.525, 13.377], [4.032, 7.667, 8.583], [0.287, 7.834, 7.798], [8.171, 8.088, 8.148], [0.851, 4.898, 14.818], [9.475, 1.37, 5.873], [5.433, 10.312, 6.854], [3.873, 3.513, 9.651], [9.861, 8.713, 10.14], [0.989, 9.77, 11.847], [9.619, 8.668, 8.548], [2.504, 10.096, 7.116], [2.319, 4.42, 5.86], [2.261, 8.677, 6.314], [0.765, 8.012, 6.254], [7.148, 7.008, 10.248], [1.303, 0.606, 6.743], [10.314, 9.224, 5.643], [10.411, 7.289, 12.176], [5.412, 8.695, 6.537], [7.575, 3.194, 5.784], [9.619, 1.467, 15.333], [5.017, 8.414, 12.114], [4.584, 4.557, 10.675], [5.034, 5.228, 12.094], [7.506, 3.766, 13.369], [10.295, 4.148, 10.035], [4.936, 7.294, 7.279], [6.95, 2.883, 16.184], [0.838, 3.328, 10.929], [6.409, 2.52, 8.086], [6.594, 1.3, 9.148], [6.242, 6.45, 7.726], [8.967, 4.601, 13.629], [8.523, 5.543, 8.706], [0.609, 8.334, 11.214], [10.264, 0.127, 6.527], [7.654, 1.112, 10.24], [6.652, 4.82, 12.418], [7.892, 2.393, 12.708], [6.067, 1.574, 16.564], [4.19, 4.972, 13.41], [9.132, 2.937, 6.19], [0.816, 5.0, 6.114], [6.099, 10.469, 8.337], [2.373, 3.193, 10.332], [6.217, 2.586, 6.461], [9.75, 4.507, 8.58], [8.491, 2.42, 16.027], [9.269, 3.171, 7.795], [0.504, 5.069, 7.712], [4.152, 6.164, 6.403], [0.719, 6.55, 5.55], [4.15, 9.136, 10.808], [3.755, 4.588, 6.633], [3.494, 0.63, 13.461], [2.544, 9.824, 8.708], [3.454, 4.271, 8.197], [1.918, 7.814, 10.325], [7.463, 6.754, 8.719], [2.175, 9.421, 15.075], [6.647, 3.656, 14.754], [3.888, 0.28, 6.713], [4.923, 3.544, 6.135], [3.164, 8.539, 9.6], [9.679, 10.195, 7.99], [3.437, 7.569, 17.124], [2.713, 2.481, 22.498], [10.488, 2.473, 22.692], [4.118, 7.722, 22.988], [2.746, 0.724, 24.449], [7.997, 0.725, 24.449], [10.344, 4.236, 19.048], [9.08, 5.986, 18.754], [10.481, 5.969, 22.697], [7.991, 4.224, 24.464], [1.191, 5.718, 19.392], [6.012, 7.127, 16.646], [10.459, 2.437, 14.236], [8.137, 7.45, 14.631], [9.364, 4.22, 22.988], [2.741, 4.221, 24.458], [0.307, 0.718, 24.508], [4.456, 6.022, 19.065], [2.705, 5.967, 22.501], [9.132, 7.62, 20.851], [7.955, 5.967, 22.503], [5.112, 4.219, 18.532], [7.964, 2.483, 22.502], [10.488, 9.468, 22.689], [3.991, 9.464, 18.744], [3.973, 7.823, 20.886], [1.455, 2.472, 24.08], [7.994, 7.72, 24.453], [3.128, 0.81, 17.254], [5.553, 7.727, 24.518], [5.22, 7.814, 18.32], [0.042, 7.647, 19.139], [8.916, 0.693, 20.838], [9.161, 4.292, 20.882], [4.117, 4.224, 22.988], [6.706, 2.475, 24.085], [5.234, 9.472, 22.696], [0.048, 4.168, 17.131], [4.414, 2.412, 18.972], [1.516, 0.716, 20.527], [6.455, 9.517, 18.021], [3.588, 4.222, 20.798], [1.483, 7.82, 20.602], [0.303, 7.721, 24.513], [2.532, 9.326, 17.017], [5.557, 0.724, 24.51], [9.369, 7.718, 22.985], [5.55, 4.224, 24.517], [7.66, 9.533, 20.093], [4.123, 0.725, 22.984], [2.742, 7.72, 24.455], [6.701, 5.973, 24.088], [5.238, 2.476, 22.695], [7.732, 2.465, 20.396], [5.231, 5.975, 22.702], [2.66, 9.502, 20.406], [2.712, 9.471, 22.5], [2.855, 6.168, 20.428], [7.859, 6.006, 20.39], [6.684, 7.622, 19.878], [1.454, 9.468, 24.08], [0.219, 1.113, 16.463], [7.964, 9.471, 22.501], [2.864, 2.273, 20.403], [0.3, 4.219, 24.514], [9.374, 0.72, 22.983], [6.704, 9.472, 24.082], [3.995, 0.65, 20.898], [8.993, 2.637, 18.924], [1.45, 5.968, 24.084], [1.354, 9.348, 18.664], [5.091, 0.652, 18.072], [9.119, 9.249, 18.85], [5.104, 6.83, 11.826], [6.61, 0.894, 19.708], [7.052, 9.166, 15.517], [6.688, 4.015, 17.307], [2.699, 0.779, 11.407], [1.94, 2.941, 16.523], [6.636, 4.266, 20.05], [3.839, 4.326, 16.889], [8.908, 0.256, 14.532], [9.577, 6.089, 16.086], [4.22, 6.087, 15.461], [4.695, 9.72, 15.588], [10.419, 0.758, 18.855], [8.114, 7.01, 12.296], [0.843, 4.072, 12.351], [6.465, 8.988, 12.512], [1.441, 2.892, 19.035], [0.319, 7.517, 17.151], [9.087, 0.624, 12.053]]}, "structure_after_r2SCAN": {"cell_angstrom": [10.5, 10.5, 30.0], "elements": "O Si O O Si O O O O O O O Si Si O O Si Si O O Si O O O O O O Si Si O Si Si O Si Si Si O Si O O O Si Si O O O O O Si Si O O Si Si O O O O O O Si O O O O Si O O O O Si O O O O Hf O O Hf O O O O O O O Hf O O O O O O Hf O O O O Hf O O O Hf Hf O O Hf Hf O O O O O O O O Hf O Hf O Hf Hf O Hf O Hf O Hf O Hf Hf O Hf O O Hf O Hf Hf O O Hf O Hf O O O Pr O Pr Pr O O O Pr Pr O Pr Pr O O O O Pr", "tags": "11101010001001110000010010011111101100010101111100010010000101001011001012222211221111222121212211221211112221111112122212222121211121212221121111111111111111111111", "positions_angstrom": [[4.66, 2.052, 9.74], [0.117, 4.276, 13.712], [0.615, 1.927, 11.082], [10.174, 3.996, 5.482], [3.374, 9.959, 14.165], [6.128, 1.006, 5.96], [3.879, 8.564, 13.343], [4.032, 7.667, 8.583], [0.287, 7.834, 7.798], [8.171, 8.088, 8.148], [1.013, 5.204, 14.671], [9.475, 1.37, 5.873], [5.433, 10.312, 6.854], [3.979, 3.571, 9.623], [9.824, 8.627, 10.146], [1.028, 9.895, 11.588], [9.619, 8.668, 8.548], [2.504, 10.096, 7.116], [2.319, 4.42, 5.86], [2.261, 8.677, 6.314], [0.765, 8.012, 6.254], [7.093, 7.049, 10.218], [1.303, 0.606, 6.743], [10.314, 9.224, 5.643], [10.482, 7.457, 12.307], [5.412, 8.695, 6.537], [7.575, 3.194, 5.784], [9.498, 1.552, 15.133], [4.914, 8.466, 12.071], [4.86, 4.6, 10.493], [5.143, 5.324, 11.937], [7.692, 3.982, 13.109], [10.368, 4.224, 10.019], [4.936, 7.294, 7.279], [6.771, 2.888, 15.836], [0.957, 3.476, 10.919], [6.409, 2.52, 8.086], [6.594, 1.3, 9.148], [6.242, 6.45, 7.726], [9.064, 4.92, 13.564], [8.523, 5.543, 8.706], [0.64, 8.387, 11.2], [10.264, 0.127, 6.527], [7.656, 1.049, 10.215], [6.788, 5.093, 12.273], [8.308, 2.794, 12.282], [5.773, 1.632, 15.988], [4.232, 4.952, 13.16], [9.132, 2.937, 6.19], [0.816, 5.0, 6.114], [6.099, 10.469, 8.337], [2.514, 3.359, 10.384], [6.217, 2.586, 6.461], [9.75, 4.507, 8.58], [8.277, 2.265, 15.921], [9.269, 3.171, 7.795], [0.504, 5.069, 7.712], [4.152, 6.164, 6.403], [0.719, 6.55, 5.55], [4.095, 9.205, 10.763], [3.755, 4.588, 6.633], [3.558, 0.684, 13.147], [2.544, 9.824, 8.708], [3.454, 4.271, 8.197], [1.907, 7.761, 10.307], [7.463, 6.754, 8.719], [1.861, 9.646, 14.612], [6.77, 3.62, 14.375], [3.888, 0.28, 6.713], [4.923, 3.544, 6.135], [3.138, 8.516, 9.592], [9.679, 10.195, 7.99], [2.842, 7.812, 16.698], [2.231, 2.765, 22.034], [10.005, 2.757, 22.229], [3.635, 8.007, 22.525], [2.263, 1.008, 23.986], [7.515, 1.009, 23.986], [9.875, 4.54, 18.588], [8.694, 6.332, 18.226], [9.999, 6.254, 22.234], [7.509, 4.508, 24.0], [0.774, 6.047, 18.828], [5.41, 7.361, 16.088], [10.442, 2.728, 14.298], [7.952, 7.603, 14.501], [8.882, 4.504, 22.525], [2.259, 4.506, 23.995], [-0.176, 1.002, 24.044], [4.012, 6.243, 18.576], [2.223, 6.251, 22.037], [8.696, 7.893, 20.379], [7.472, 6.251, 22.039], [4.72, 4.433, 18.026], [7.482, 2.767, 22.039], [10.006, 9.752, 22.226], [3.48, 9.706, 18.254], [3.52, 8.085, 20.41], [0.973, 2.756, 23.617], [7.512, 8.005, 23.99], [2.637, 1.033, 16.764], [5.071, 8.011, 24.054], [4.663, 8.03, 17.786], [-0.372, 7.982, 18.786], [8.373, 0.96, 20.379], [8.733, 4.646, 20.415], [3.635, 4.508, 22.524], [6.224, 2.76, 23.622], [4.752, 9.756, 22.233], [-0.463, 4.36, 16.674], [3.905, 2.657, 18.388], [1.094, 1.041, 20.171], [6.002, 9.692, 17.585], [3.139, 4.491, 20.345], [1.039, 8.061, 20.231], [-0.179, 8.005, 24.049], [1.809, 9.505, 16.619], [5.075, 1.008, 24.047], [8.887, 8.003, 22.522], [5.068, 4.508, 24.053], [7.122, 9.799, 19.509], [3.641, 1.01, 22.521], [2.26, 8.004, 23.992], [6.219, 6.257, 23.625], [4.756, 2.76, 22.232], [7.223, 2.713, 19.923], [4.748, 6.259, 22.238], [2.238, 9.787, 19.976], [2.23, 9.755, 22.036], [2.417, 6.428, 19.95], [7.419, 6.293, 19.909], [6.222, 7.859, 19.367], [0.972, 9.752, 23.617], [0.038, 1.036, 16.241], [7.482, 9.755, 22.037], [2.451, 2.549, 19.954], [-0.182, 4.503, 24.051], [8.892, 1.004, 22.519], [6.222, 9.756, 23.619], [3.573, 0.929, 20.431], [8.552, 2.944, 18.544], [0.968, 6.252, 23.621], [0.86, 9.694, 18.437], [4.585, 0.829, 17.432], [8.656, 9.548, 18.365], [4.948, 6.918, 11.668], [6.137, 1.187, 19.121], [6.65, 9.308, 15.233], [6.339, 4.006, 16.914], [2.782, 0.898, 11.117], [1.65, 3.116, 16.342], [6.197, 4.558, 19.579], [3.487, 4.562, 16.414], [8.887, 0.445, 14.131], [9.516, 6.447, 15.745], [3.465, 6.297, 14.953], [4.339, 9.99, 15.477], [9.95, 1.069, 18.585], [8.152, 7.224, 12.234], [0.925, 4.228, 12.326], [6.347, 9.024, 12.528], [0.973, 3.189, 18.641], [0.106, 8.123, 16.717], [9.275, 0.78, 11.849]]}, "notes_on_the_results": {"known_limit": "Where our DFT code holds a lanthanide's 4f shell in the core, it uses pslibrary's PAW files with an added f projector. That projector was set by agreement with VASP, so a repeat in VASP isn't wholly independent. "}, "run_times": ["melt and quench of 2 cells with the learned potential PET-MAD, 64 runs (164 atoms): 1,977 to 4,476 s each on 4 vCPUs (AMD EPYC, Intel Xeon).", "r²SCAN relaxation in our DFT code, 128 runs (164 atoms): 141 to 1,120 s each on 16 vCPUs (AMD EPYC, Intel Xeon).", "HSE06 single point in our DFT code, 4 runs (164 atoms): 504 to 854 s each on 16 vCPUs (AMD EPYC, Intel Xeon)."]}